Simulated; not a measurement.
{"formula": "Y2ScRhGa3Sn2", "space_group": "Amm2", "property": "Bader charges", "method": {"name": "r²SCAN, with Bader's analysis of the density", "program": "our DFT code", "known_error": "In our tests on over 100 crystals, our DFT code's and VASP's mean charges of an element differed by 0.01 e in the median, and by about 0.3 e at most, in perchlorates, where our DFT code's match a calculation with all the electrons."}, "notes": ["A Bader charge is not an oxidation state: in a salt it's usually smaller, and in an alloy it also counts how the atoms share the space.", "Our own script averages the atoms' charges, and gives any maximum of the density on a bond between two like atoms of a non-metal or metalloid to those atoms.", "Electrons between the atoms, as in an electride, count as an atom's unless the density has a maximum there.", "The values leave out spin–orbit coupling."], "structure": {"cell": {"a": 4.272, "b": 12.098, "c": 7.307}, "sites": [["Y", "4d", 0, 0.1982, 0], ["Sc", "2a", 0, 0, 0.4264], ["Rh", "2a", 0, 0, 0.7866], ["Ga", "2b", 0.5, 0, 0.0082], ["Ga", "4e", 0.5, 0.1148, 0.6855], ["Sn", "4e", 0.5, 0.1565, 0.3]], "relaxed_in": "r²SCAN", "starting_structure": "a calculated one from the Open Quantum Materials Database"}, "values": {"mean_charges_e": {"Y": 1.6, "Sc": 1.49, "Rh": -1.35, "Ga": -0.18, "Sn": -1.41}, "mean_basin_volumes_Å3": {"Y": 16.4, "Sc": 12.5, "Rh": 22.6, "Ga": 19.0, "Sn": 31.9}}, "ground_state": {"method": "r²SCAN", "program": "our DFT code", "energy_above_hull_meV_per_atom": 54, "magnetic_order": "none"}, "run_times": {"this_property": ["Our DFT code, r²SCAN single point with Bader charges (9 atoms, 448 k-points): 45 s on 4 vCPUs (AMD EPYC)."]}}